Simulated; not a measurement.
{"formula": "Fr4NpO5", "space_group": "I4", "property": "Mössbauer parameters", "of": {"nucleus": "237Np"}, "method": {"name": "r²SCAN", "program": "dft", "known_error": "In our tests its isomer shifts missed 6 measured ones by 6 mm/s on average, of a range of 92."}, "notes": ["The parameters are for atoms at rest. They are calculated with harder PAW data than usual. Velocities are for the γ ray of 59.54 keV. They are calculated without the U, on the structure and in the magnetic order that r²SCAN+U gave. The coupling is eQVzz, for the ground level's tabulated quadrupole moment Q of +3886 mb (Stone, IAEA, INDC(NDS)-0833, 2021).", "The isomer shift is against NpAl₂, from the density at the nucleus by a straight line that is fitted to the measured shifts of 6 sites. So few sites, of which only one is in a metal, make the known error itself unsure. The one of Np(VI) was missed by 16 mm/s when it was left out of the fit. We haven't compared this nucleus's calculated couplings with measured ones.", "Spin–orbit coupling is left out, which can move the gradients at and beside Np. In our tests it moved some heavy elements' by next to nothing, and Bi's in Bi₂Se₃ by over half.", "The gradients are those of the magnetic state, whose order, uneven filling of the orbitals or slight distortion can give a site a gradient or an asymmetry that the structure's symmetry forbids.", "The remaining notes are on the crystal's structure and ground state.", "Nearly all the compounds of Fr from which the hull is built are copies of like elements' compounds, so a missing competing phase is likelier than usual.", "The ground state's moments on neptunium are the spins alone, without the orbital moments that spin–orbit coupling brings. The real moments on neptunium, and their order, may be quite different, or they may vanish.", "With spin–orbit coupling a gap in r²SCAN+U is usually too narrow, so it needn't be nearer the real one than the gap without.", "r²SCAN+U can choose the wrong magnetic order, or give one to a crystal that really has none."], "caution": "The crystal's structure or ground state is in some doubt; see the notes after the results.", "values": {"sites": {"Np": {"isomer_shift_mm_per_s": -55, "quadrupole_coupling_mm_per_s": null}}}, "structure": {"cell": {"a": 9.281, "c": 5.976}, "sites": [["Fr", "8c", 0.0991, 0.2987, 0], ["Np", "2a", 0, 0, 0.4764], ["O", "2a", 0, 0, 0.1273], ["O", "8c", 0.0731, 0.2024, 0.4964]], "relaxed_in": "r²SCAN+U (U = 1 eV on Np)", "starting_structure": "a guess, made by putting other elements into another crystal's structure, with its cell estimated from like compounds, by learned potentials and a fit to DFT's volumes"}, "ground_state": {"method": "r²SCAN+U", "program": "dft", "energy_above_hull_meV_per_atom": 0, "magnetic_order": "ferromagnetic", "kind_of_order_is_decided_in_this_method": false}, "notes_on_the_results": {"notes": ["At Np the calculation gives a quadrupole coupling eQVzz of +147.46 mm/s, from Vzz = +75.4 along c (towards a neighbouring O) and η = 0, with Vzz in 10²¹ V/m².", "No quadrupole coupling is given as a value, since the f shell may be partly filled, and this calculation can't be relied on for which of its orbitals are filled.", "No hyperfine field is given, since at Np it usually comes mostly from the 5f electrons' orbital moment, which needs spin–orbit coupling.", "The remaining notes are on the crystal's structure and ground state.", "The magnetic order is undecided, since the lowest states are too close to rank with confidence.", "The gap depends on the order: in r²SCAN+U and on the same k-points, another state, with opposed spins and no net moment, has a gap that is 0.14 eV wider.", "The electrons with a U may settle in several states, and this is the lowest that a search found in this cell."]}, "run_times": {"this_property": ["r²SCAN single point, 2 runs (10 atoms, spin-polarised): 45 s (32 k-points) and 2.1 min (160 k-points) on 4 vCPUs (Intel Xeon).", "r²SCAN single point with electric field gradients (10 atoms, 160 k-points, spin-polarised, 800 eV cutoff): 6.4 min on 4 vCPUs (Intel Xeon).", "Together these used 37 vCPU-minutes."]}}